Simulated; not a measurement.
{"material": "Fm-3m NbC(100) on P6₃/mmc Tm(0001)", "family": "joints between two conductors", "design": {"substrate": "Tm", "film": "NbC", "fit": 1}, "method": "One abrupt interface between two stoichiometric slabs in vacuum, at 0 K, with the film strained to the substrate. Indices are on the axes of each space group's standard setting. Each crystal was relaxed beforehand in r²SCAN+rVV10 in VASP. The learned potential PET-MAD ranked its faces and endings, and with D3 chose the arrangement, and but for magnetic metals and some other magnets set the film's thinning and inner displacements and each slab's far face, which DFT holds as they are. r²SCAN+rVV10 in our DFT code (PAW, 480 eV, dipole correction) relaxed up to 6 Å on each side of the interface, and the same atoms of each slab alone, for up to three pairs of endings. The values are those of the pair with the highest work of separation less the cost of its two cuts, which is the potential's less what the bare slabs gain in DFT.", "check_against_measurements": {"summary": "The works were compared with published values for 30 pairs. The 6 pairs of solid elements, whose values rest on estimated surface energies, were 0.27 J/m² off (root mean square), but the 24 of a metal on a carbide, nitride or boride, mostly measured as liquid drops and then raised by 28% (the median by which the solid metals' calculated surface energies exceed their liquids' measured surface tensions), were 1.3 J/m² too high on average, and their differences hardly beat predicting none (1.15 against 1.26 J/m²). The work functions of 41 faces, nearly all of elements, were 0.31 eV off, and 0.11 eV too low on average. Works between other compounds, and the distance, are unchecked. About a fifth of the library was added after this comparison: most of its magnets, ordered alloys and semimetals, every crystal of over 24 atoms, and those with Pr, Nd or a noble gas.", "properties": {"work of separation": {"bar": "missed, with an error in a change of 1.18 J/m², against a bar of 0.45 and 1.44 for predicting no change", "least_change_taken_as_resolved": "1.45 J/m²"}, "contact potential": {"bar": "missed, with an error in a change of 0.41 eV, against a bar of 0.30 and 0.82 for predicting no change", "least_change_taken_as_resolved": "0.45 eV"}}}, "warnings": ["The 4f electrons of Tm are held in the core, as for a trivalent atom, by pslibrary's PAW files with an added f projector that was set by agreement with VASP.", "Nothing tests how far the two crystals would react in time, or whether this interface could be grown. Other faces, endings or oxygen contents can give very different values."], "caution": "Some of these results are doubtful; see the notes after them.", "substrate": {"formula": "Tm", "space_group": "P6_3/mmc", "lattice_lengths_A": [3.548, 3.548, 5.491], "face": "(0001)", "cells_in_the_ending": 1, "outer_planes_before_relaxing": "Tm, Tm at 2.7 Å", "bare_work_function_eV": 3.42}, "film": {"formula": "NbC", "space_group": "Fm-3m", "lattice_lengths_A": [4.475, 4.475, 4.475], "face": "(100)", "cells_in_the_ending": 1, "outer_planes_before_relaxing": "NbC, NbC at 2.2 Å", "on_the_relaxed_bare_face": "each element's outermost atom lies at a depth of 0.0 Å for C and 0.2 Å for Nb", "note": "The lattice lengths are the unstrained crystal's, and the bare levels the strained film's.", "bare_work_function_eV": 3.66}, "fit": "8 cells of NbC(100) on 7 of Tm(0001), with [01-1] along [1-100], in 76.3 Å² and 131 atoms; the film is strained by −1.9% and −2.9% in the plane and +0.8% along its normal", "values": {"work_of_separation_J_per_m2": 3.08, "shortest_distance_across_A": 2.38, "contact_potential_eV": 0.24}, "standard_errors": {}, "definitions": {"work_of_separation_J_per_m2": "The energy to part the interface into two relaxed slabs, with the film still strained.", "shortest_distance_across_A": "The shortest distance between an atom of the substrate and one of the film.", "contact_potential_eV": "The film's work function less the substrate's, on the bare faces that join."}, "search": ["the learned potential PET-MAD, with D3's dispersion, relaxed 32 placings, and has a work of separation of 2.89 J/m² for this one", "Tm ends, before relaxing and in one cell of its face, in Tm, Tm at 2.7 Å", "NbC ends, before relaxing and in one cell of its face, in NbC, NbC at 2.2 Å", "the potential has no spin, and was given Y in place of Tm"], "other_endings": [], "bonding": "shortest distance across 2.38 Å (C–Tm, the film's atom first); contacts within 1.17 times their covalent radii and 0.7 Å of both atoms' shortest: C–Tm 11.8 per nm² at 2.38–2.55 Å, Nb–Tm 5.2 per nm² at 3.07–3.08 Å", "structure": {"cell_A": [[0.0, 6.145, 0.0], [-12.418, -3.073, 0.0], [0.0, 0.0, 40.32]], "symbols": "Tm Tm Tm Tm Tm Tm Tm Tm Tm Tm Tm Tm Tm Tm Tm Tm Tm Tm Tm Tm Tm Tm Tm Tm Tm Tm Tm Tm Tm Tm Tm Tm Tm Tm Tm Nb C Nb C Nb C Nb C Nb C Nb C Nb C Nb C Nb C Nb C Nb C Nb C Nb C Nb C Nb C Nb C Nb C Nb C Nb C Nb C Nb C Nb C Nb C Nb C Nb C Nb C Nb C Nb C Nb C Nb C Nb C Nb C Nb C Nb C Nb C Nb C Nb C Nb C Nb C Nb C Nb C Nb C Nb C Nb C Nb C Nb C Nb C Nb C", "substrate_atoms": 35, "positions_from_the_learned_potential_A": [[-8.87, 1.01, 7.44], [-10.64, 2.05, 10.22], [-8.87, 1.02, 13.12], [-10.62, 2.06, 16.05], [-8.72, 1.0, 18.99], [-5.32, 1.01, 7.44], [-7.1, 2.05, 10.22], [-5.32, 1.02, 13.12], [-7.08, 2.04, 16.02], [-5.3, 0.98, 19.0], [-7.1, 4.08, 7.44], [-8.87, -1.03, 10.22], [-7.1, 4.1, 13.12], [-8.89, -1.02, 16.03], [-7.14, 4.07, 18.93], [-1.77, 1.01, 7.44], [-3.55, 2.05, 10.22], [-1.77, 1.02, 13.12], [-3.55, 2.03, 16.01], [-1.89, 0.99, 18.99], [-3.55, 4.08, 7.44], [-5.32, -1.03, 10.22], [-3.55, 4.1, 13.12], [-5.32, -1.03, 16.02], [-3.51, 4.07, 18.91], [-10.64, -2.06, 7.44], [-12.42, -1.03, 10.22], [-10.64, -2.05, 13.12], [-0.02, 2.06, 16.05], [-10.77, -2.07, 18.99], [-12.42, 1.01, 7.44], [-1.77, 5.12, 10.22], [0.0, 4.1, 13.12], [-1.74, 5.13, 16.03], [-12.29, 1.0, 18.99], [-11.48, 1.0, 32.64], [-9.93, -0.54, 32.88], [-9.93, -0.54, 30.49], [-11.48, 1.0, 30.55], [-11.48, 1.0, 28.29], [-9.93, -0.54, 28.29], [-9.94, -0.54, 26.01], [-11.49, 0.99, 26.03], [-11.5, 1.0, 23.76], [-9.93, -0.53, 23.78], [-9.94, -0.53, 21.67], [-11.48, 1.0, 21.38], [-11.48, -2.07, 32.64], [-9.93, 2.54, 32.88], [-9.93, 2.54, 30.49], [-11.48, -2.07, 30.55], [-11.48, -2.07, 28.29], [-9.93, 2.54, 28.29], [-9.94, 2.53, 26.01], [-11.49, -2.08, 26.03], [-11.47, -2.07, 23.77], [-9.93, 2.53, 23.78], [-9.94, 2.53, 21.67], [-11.49, -2.08, 21.39], [-2.17, 4.07, 32.64], [-0.62, 2.54, 32.88], [-0.62, 2.54, 30.49], [-2.17, 4.07, 30.55], [-2.17, 4.07, 28.29], [-0.62, 2.54, 28.29], [-0.62, 2.53, 26.0], [-2.17, 4.07, 26.02], [-2.19, 4.07, 23.78], [-0.63, 2.53, 23.78], [-0.62, 2.53, 21.67], [-2.15, 4.07, 21.15], [-2.17, 1.0, 32.64], [-0.62, 5.61, 32.88], [-0.62, 5.61, 30.49], [-2.17, 1.0, 30.55], [-2.17, 1.0, 28.29], [-0.62, 5.61, 28.29], [-0.62, 5.61, 26.0], [-2.17, 0.99, 26.04], [-2.19, 1.0, 23.77], [-0.63, 5.61, 23.78], [-0.62, 5.61, 21.67], [-2.19, 1.0, 21.41], [-5.27, 4.07, 32.64], [-3.72, 2.54, 32.88], [-3.72, 2.54, 30.49], [-5.28, 4.07, 30.55], [-5.27, 4.07, 28.29], [-3.72, 2.54, 28.29], [-3.72, 2.52, 25.98], [-5.28, 4.07, 26.04], [-5.28, 4.07, 23.85], [-3.73, 2.54, 23.75], [-3.72, 2.53, 21.62], [-5.29, 4.08, 20.81], [-5.27, 1.0, 32.64], [-3.72, -0.54, 32.88], [-3.72, -0.54, 30.49], [-5.28, 1.0, 30.55], [-5.27, 1.0, 28.29], [-3.72, -0.54, 28.29], [-3.72, -0.53, 25.98], [-5.28, 1.0, 26.03], [-5.28, 1.0, 23.75], [-3.73, -0.54, 23.75], [-3.72, -0.53, 21.63], [-5.27, 1.0, 21.41], [-8.38, -2.07, 32.64], [-6.82, 2.54, 32.88], [-6.83, 2.54, 30.49], [-8.38, 4.07, 30.55], [-8.38, -2.07, 28.29], [-6.83, 2.54, 28.29], [-6.83, 2.53, 25.99], [-8.38, 4.07, 26.01], [-8.37, 4.07, 23.76], [-6.82, 2.54, 23.75], [-6.83, 2.53, 21.63], [-8.4, -2.07, 21.21], [-8.38, 1.0, 32.64], [-6.82, -0.54, 32.88], [-6.83, -0.54, 30.49], [-8.38, 1.0, 30.55], [-8.38, 1.0, 28.29], [-6.83, -0.54, 28.29], [-6.84, -0.53, 25.99], [-8.39, 1.0, 26.04], [-8.37, 1.0, 23.77], [-6.82, -0.54, 23.76], [-6.83, -0.53, 21.64], [-8.36, 1.0, 21.41]], "relaxed_positions_A": [[-8.87, 1.01, 7.44], [-10.64, 2.05, 10.22], [-8.87, 1.02, 13.12], [-10.6, 2.09, 15.86], [-8.69, 0.97, 18.75], [-5.32, 1.01, 7.44], [-7.1, 2.05, 10.22], [-5.32, 1.02, 13.12], [-7.07, 2.05, 15.87], [-5.3, 0.96, 18.77], [-7.1, 4.08, 7.44], [-8.87, -1.03, 10.22], [-7.1, 4.1, 13.12], [-8.91, -0.99, 15.86], [-7.19, 4.03, 18.7], [-1.77, 1.01, 7.44], [-3.55, 2.05, 10.22], [-1.77, 1.02, 13.12], [-3.56, 2.05, 15.86], [-1.92, 0.98, 18.75], [-3.55, 4.08, 7.44], [-5.32, -1.03, 10.22], [-3.55, 4.1, 13.12], [-5.32, -1.02, 15.82], [-3.44, 4.04, 18.69], [-10.64, -2.06, 7.44], [-12.42, -1.03, 10.22], [-10.64, -2.05, 13.12], [-0.04, 2.09, 15.86], [-10.89, -2.13, 18.73], [-12.42, 1.01, 7.44], [-1.77, 5.12, 10.22], [0.0, 4.1, 13.12], [-1.72, 5.15, 15.85], [-12.14, 0.94, 18.72], [-11.5, 0.96, 32.33], [-9.95, -0.58, 32.57], [-9.95, -0.58, 30.18], [-11.5, 0.96, 30.24], [-11.5, 0.96, 27.97], [-9.95, -0.58, 27.97], [-9.95, -0.58, 25.69], [-11.5, 0.96, 25.73], [-11.5, 0.96, 23.47], [-9.95, -0.58, 23.46], [-9.94, -0.58, 21.34], [-11.51, 0.95, 21.09], [-11.5, -2.11, 32.33], [-9.95, 2.5, 32.57], [-9.95, 2.49, 30.18], [-11.5, -2.11, 30.24], [-11.5, -2.11, 27.97], [-9.95, 2.5, 27.97], [-9.95, 2.49, 25.69], [-11.5, -2.11, 25.73], [-11.5, -2.11, 23.47], [-9.95, 2.49, 23.46], [-9.94, 2.49, 21.34], [-11.5, -2.12, 21.09], [-2.19, 4.03, 32.33], [-0.63, 2.5, 32.57], [-0.64, 2.49, 30.18], [-2.19, 4.03, 30.24], [-2.19, 4.03, 27.97], [-0.64, 2.5, 27.97], [-0.63, 2.5, 25.69], [-2.19, 4.03, 25.73], [-2.2, 4.03, 23.49], [-0.64, 2.49, 23.45], [-0.65, 2.5, 21.34], [-2.2, 4.03, 20.91], [-2.19, 0.96, 32.33], [-0.63, 5.57, 32.57], [-0.64, 5.57, 30.18], [-2.19, 0.96, 30.24], [-2.19, 0.96, 27.97], [-0.64, 5.57, 27.97], [-0.64, 5.57, 25.69], [-2.19, 0.96, 25.74], [-2.21, 0.96, 23.49], [-0.64, 5.57, 23.45], [-0.65, 5.56, 21.34], [-2.22, 0.96, 21.15], [-5.29, 4.03, 32.33], [-3.74, 2.5, 32.57], [-3.74, 2.49, 30.18], [-5.29, 4.03, 30.24], [-5.29, 4.03, 27.97], [-3.74, 2.5, 27.97], [-3.74, 2.49, 25.69], [-5.29, 4.03, 25.73], [-5.29, 4.03, 23.56], [-3.74, 2.49, 23.45], [-3.75, 2.5, 21.34], [-5.3, 4.05, 20.42], [-5.29, 0.96, 32.33], [-3.74, -0.58, 32.57], [-3.74, -0.58, 30.18], [-5.29, 0.96, 30.24], [-5.29, 0.96, 27.97], [-3.74, -0.58, 27.97], [-3.74, -0.57, 25.69], [-5.29, 0.96, 25.75], [-5.29, 0.96, 23.49], [-3.74, -0.58, 23.46], [-3.75, -0.58, 21.34], [-5.29, 0.96, 21.15], [-8.4, -2.11, 32.33], [-6.84, 2.5, 32.57], [-6.85, 2.49, 30.18], [-8.4, 4.03, 30.24], [-8.4, -2.11, 27.97], [-6.85, 2.5, 27.97], [-6.85, 2.49, 25.69], [-8.4, 4.03, 25.73], [-8.39, 4.03, 23.48], [-6.84, 2.49, 23.45], [-6.84, 2.5, 21.34], [-8.39, -2.12, 20.93], [-8.4, 0.96, 32.33], [-6.84, -0.58, 32.57], [-6.85, -0.58, 30.18], [-8.4, 0.96, 30.24], [-8.4, 0.96, 27.97], [-6.85, -0.58, 27.97], [-6.85, -0.57, 25.69], [-8.4, 0.96, 25.74], [-8.38, 0.96, 23.49], [-6.84, -0.58, 23.46], [-6.83, -0.58, 21.34], [-8.37, 0.96, 21.15]], "largest_force_eV_per_A": 0.059}, "notes_on_the_results": {"known_limit": "Where our DFT code holds a lanthanide's 4f shell in the core, it uses pslibrary's PAW files with an added f projector. That projector was set by agreement with VASP, so a repeat in VASP isn't wholly independent. "}, "run_times": ["structure search with the learned potential PET-MAD and D3 (131 atoms): 198 s on 16 vCPUs (AMD EPYC).", "r²SCAN+rVV10 relaxation of a slab in our DFT code, 3 runs (35 to 131 atoms): 70 to 1,598 s each on 16 vCPUs (AMD EPYC).", "r²SCAN+rVV10 single point of a slab in our DFT code, 3 runs (35 to 131 atoms): 71 to 386 s each on 16 vCPUs (AMD EPYC)."]}